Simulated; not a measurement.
{"formula": "CaCuMg14O16", "space_group": "P4/mmm", "property": "band gap", "method": {"name": "HSE06, without phonons or spin–orbit coupling", "program": "dft", "known_error": "In our tests on nine magnetic oxides of copper, HSE06's gap was always wider than the measured one, by 1.4 eV on average."}, "notes": ["Whether the gap is direct is left open, since the calculated cell is nearly 16 copies of a smaller one, whose bands it folds together.", "The remaining notes are on the crystal's structure and ground state.", "r²SCAN can choose the wrong magnetic order, or give one to a crystal that really has none."], "caution": "The crystal's structure or ground state is in some doubt; see the notes after the results.", "values": {"band_gap_eV": 2.44, "gap_type": null, "least_direct_gap_eV": null, "sizes_of_the_largest_moments_within_atomic_spheres_μB": {"Cu": 0.77}}, "structure": {"cell": {"a": 8.489, "c": 4.276}, "sites": [["Ca", "1a", 0, 0, 0], ["Cu", "1c", 0.5, 0.5, 0], ["Mg", "2f", 0, 0.5, 0], ["Mg", "4j", 0.254, 0.254, 0], ["Mg", "4m", 0.2561, 0, 0.5], ["Mg", "4o", 0.2523, 0.5, 0.5], ["O", "1b", 0, 0, 0.5], ["O", "1d", 0.5, 0.5, 0.5], ["O", "2e", 0, 0.5, 0.5], ["O", "4k", 0.2506, 0.2506, 0.5], ["O", "4l", 0.264, 0, 0], ["O", "4n", 0.251, 0.5, 0]], "relaxed_in": "r²SCAN", "starting_structure": "a calculated one from the Alexandria database"}, "ground_state": {"method": "r²SCAN", "program": "dft", "energy_above_hull_meV_per_atom": 55, "band_gap_eV": 0.13, "magnetic_order": "ferromagnetic"}, "notes_on_the_results": {"notes": ["The remaining notes are on the crystal's structure and ground state.", "Another structure of this formula, one from the Materials Project in space group Pmmm, lies 6 meV per atom below the crystal.", "The gap depends on the magnetic order: on the k-points of the final runs in r²SCAN, an order with opposed spins at +10.0 meV per Cu has a gap about 0.4 eV wider than the given order's.", "A distortion to a lower symmetry strains the crystal by up to 0.5% and shifts atoms by up to 0.05 Å, which is averaged out in the structure that is given."]}, "run_times": {"this_property": ["HSE06 single point with band energies (32 atoms, 45 k-points, bands at 8 k-points, spin-polarised): 1.7 min on 16 vCPUs (AMD EPYC)."]}}